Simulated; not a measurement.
{"formula": "K2BaCaCl6", "space_group": "P2_1/c", "property": "electric field gradients and quadrupole couplings", "method": {"name": "r²SCAN+rVV10", "program": "dft", "known_error": "In our tests on 74 crystals, 83 quadrupole couplings of various elements lay typically 10% from the measured ones, and within 25% four times in five, though small ones can be far off."}, "notes": ["The gradients are for atoms at rest. Vzz is the tensor's principal value of largest size. A coupling is the size of eQVzz/h, for the isotope's tabulated quadrupole moment Q (Stone, IAEA, INDC(NDS)-0833, 2021). A site's number counts its element's sites in the structure's order.", "The remaining notes are on the crystal's structure and ground state.", "The gap of a halide in r²SCAN+rVV10 is typically 25 to 35% too narrow, by our tests."], "caution": "Some of these results are doubtful; see the notes after them.", "values": {"sites": {"K": {"Vzz_1e21_V_per_m2": -1.22, "asymmetry": 0.84, "isotope": "39K", "quadrupole_coupling_size_MHz": 1.78, "highest_NQR_line_MHz": 0.987}, "Ba": {"Vzz_1e21_V_per_m2": -1.77, "asymmetry": 0.65, "isotope": "137Ba", "quadrupole_coupling_size_MHz": 10.1, "highest_NQR_line_MHz": 5.4}, "Ca": {"Vzz_1e21_V_per_m2": 0.49, "asymmetry": 0.84, "isotope": "43Ca", "quadrupole_coupling_size_MHz": 0.486, "highest_NQR_line_MHz": 0.096}, "Cl1": {"Vzz_1e21_V_per_m2": 2.27, "asymmetry": 0.59, "Vzz_axis": "towards a neighbouring Ca", "isotope": "35Cl", "quadrupole_coupling_size_MHz": 4.49, "highest_NQR_line_MHz": 2.37}, "Cl2": {"Vzz_1e21_V_per_m2": 2.1, "asymmetry": 0.48, "Vzz_axis": "at 18° to its shortest bond (to Ca)", "isotope": "35Cl", "quadrupole_coupling_size_MHz": 4.14, "highest_NQR_line_MHz": 2.15}, "Cl3": {"Vzz_1e21_V_per_m2": 2.47, "asymmetry": 0.57, "Vzz_axis": "towards a neighbouring Ca", "isotope": "35Cl", "quadrupole_coupling_size_MHz": 4.88, "highest_NQR_line_MHz": 2.57}}}, "structure": {"cell": {"a": 7.336, "b": 7.903, "c": 12.882, "beta": 124}, "sites": [["K", "4e", 0.2828, 0.0821, 0.7517], ["Ba", "2a", 0, 0, 0], ["Ca", "2d", 0.5, 0, 0.5], ["Cl", "4e", 0.1301, 0.0554, 0.2664], ["Cl", "4e", 0.2674, 0.6799, 0.0671], ["Cl", "4e", 0.4037, 0.2064, 0.0727]], "relaxed_in": "r²SCAN+rVV10", "starting_structure": "a calculated one from the Alexandria database"}, "ground_state": {"method": "r²SCAN+rVV10", "program": "dft", "energy_above_hull_meV_per_atom": 53, "magnetic_order": "none"}, "notes_on_the_results": {"notes": ["By Löwdin's projections, Cl1's p orbital along the axis of Vzz holds 1.83 electrons, and the two across it 1.90 each on average; Cl2's p orbital along the axis of Vzz holds 1.83 electrons, and the two across it 1.89 each on average; Cl3's p orbital along the axis of Vzz holds 1.83 electrons, and the two across it 1.90 each on average. These counts move charge from anions to cations, so they compare only between sites with like neighbours, and to about 0.03 electron. In our tests an imbalance of under 0.2 electron followed the gradient poorly.", "Where the asymmetry is near 1, Vzz's sign and axis say little."]}, "run_times": {"this_property": ["r²SCAN+rVV10 single point with electric field gradients (20 atoms, 72 k-points): 15 s on 16 vCPUs (Intel Xeon).", "r²SCAN+rVV10 single point (20 atoms, 72 k-points): 29 s on 16 vCPUs (Intel Xeon).", "Together these used 12 vCPU-minutes."]}}